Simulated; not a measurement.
{"material": "amorphous SiO₂/largely crystalline HfO₂ with an oxide layer of 50% Ra and 50% Yb", "family": "dipole layers between amorphous silica and largely crystalline hafnia", "design": {"dopant": "Yb", "codopant": "Ra", "share": 50}, "added_cations_1e14_per_cm2": {"Ra": 3.63, "Yb": 3.63}, "method": "Learned potentials made this structure. NEP89 quenched the two films, and PET-MAD relaxed them, and then, with every mass set to 25 u, melted the middle of the stack at 5000 K, held it at 3200 K for 4.5 ps, cooled it to 1400 K in 9 ps and then to 100 K, and relaxed it. r²SCAN in VASP at 420 eV (PAW, Γ point, dipole correction) then relaxed it for up to 12 steps, towards 0.12 eV/Å. Atoms tagged 0 stayed where the potentials put them, and those tagged 2 moved as one body. A threshold shift is the vacuum step of a blank, which is the same stack with a layer of HfO₂, less this stack's. The learned potential is poor for open 4f shells, so it melted Lu in place of Yb, and only the DFT relaxation tells the two apart. There Yb is trivalent, with its 4f electrons held in the core, so their levels are left out of the gap. Our DFT code has no PAW file of Eu, Gd or Yb with 4f in the core, so VASP calculated these cells. The undoped ones are our DFT code's.", "check_against_measurements": "This method missed its check: for six elements, differences between mean shifts were 0.32 V off, where 0.25 was allowed and predicting no change gives 0.44. That supports a large change's direction, and not its size. The other quantities are unchecked. No measured shift was compared for Ra. No measured shift was compared for Yb.", "limits": "There is no silicon channel, gate metal or fixed charge, and the layer was put at the interface by hand. The potentials have no explicit long-range electrostatics. PET-MAD's energies favour large dipoles more than r²SCAN's do, so it probably exaggerates differences between layers. The slab's free faces can set its gap. The melt's height is fixed by an assumed volume for each oxide, which the added thickness mostly repeats.", "note": "This is one small glass. Its step scatters from glass to glass by 0.6 to 1.2 V, depending on the layer, so only the mean of many is a prediction. A state's shares are of its weight inside VASP's PAW spheres, and another division would give other shares.", "zero_of_the_shifts": "The blank only adds HfO₂ to HfO₂, which should shift nothing, yet its vacuum step lies 0.26 ± 0.05 V from that of the stack with no layer, for an unknown cause. So the zero of these shifts is unsure by about that much, and those from the blank were mostly more negative than the measured ones.", "threshold_shift_of_all_cells_V": {"mean": -0.791, "standard_error": 0.085, "cells": 128, "mean_from_the_stack_with_no_layer": -0.526}, "r2SCAN": {"vacuum_step_hafnia_less_silica_eV": -2.001, "slab_gap_eV": 3.526, "highest_filled_state_shares": {"Si": 0.01, "O": 0.97, "Hf": 0.0, "Ra": 0.02, "Yb": 0.0}, "lowest_empty_state_shares": {"Si": 0.0, "O": 0.15, "Hf": 0.85, "Ra": 0.0, "Yb": 0.0}, "threshold_shift_V": 0.628, "largest_force_left_eV_per_angstrom": 0.08, "dopants": {"Ra": {"effective_coordination_number": 6.37, "oxygen_bond_angstrom": 2.844, "share_of_its_oxygens_on_Si": 0.36, "share_of_its_oxygens_on_Hf": 0.72}, "Yb": {"effective_coordination_number": 4.82, "oxygen_bond_angstrom": 2.187, "share_of_its_oxygens_on_Si": 0.44, "share_of_its_oxygens_on_Hf": 0.61}}, "Si_O_Si_bridges": 42, "oxygens_on_one_Si": 12, "O_O_bonds": 0}, "structure_from_the_learned_potentials": {"cell_angstrom": [10.5, 10.5, 30.0], "elements": "Si Si Si O Si O Si O O O O Si Si Si Si O O Si O Si Si O O Si O Si O O Si O O Si O Si O Si Si O Si Si Si O O O O O O O O Si O O O O Si O O O O O O O O O O O O O O O O O O Hf Hf O O O O O O O O O Hf O O O O O O O O Hf O O O Hf O Hf O O Hf O Hf Hf Hf O O O Hf O O Hf Hf O O Hf O O Hf Hf O O O Hf Hf O O Hf Hf O Hf O O O O Hf Hf O O Hf O O O Ra O O Ra O O O O Yb O Yb Ra Ra O O Yb Yb", "tags": "101111000111011101011101101001101000010001110000010101001001000001010111211112112111222122212111221211221122222222112222112121111211212112121221111111111111111111", "positions_angstrom": [[0.743, 2.59, 14.81], [4.583, 10.281, 6.371], [4.565, 6.115, 10.74], [8.189, 8.268, 13.27], [8.216, 8.908, 11.812], [8.319, 3.643, 10.31], [7.96, 3.932, 8.757], [3.571, 0.845, 5.614], [2.392, 4.998, 7.876], [1.058, 9.874, 11.104], [5.763, 6.812, 9.896], [5.168, 8.653, 11.91], [2.43, 1.911, 6.13], [2.662, 10.332, 11.309], [4.357, 3.031, 10.786], [2.907, 0.832, 10.082], [4.439, 0.126, 7.974], [1.233, 3.154, 11.773], [9.932, 1.533, 7.63], [9.179, 4.662, 11.242], [10.24, 0.388, 11.122], [4.757, 7.039, 12.089], [4.771, 2.489, 9.152], [3.311, 0.333, 20.865], [4.898, 4.563, 10.94], [3.667, 1.329, 8.776], [3.157, 6.327, 9.993], [2.744, 3.464, 5.702], [8.448, 7.494, 6.928], [3.717, 0.277, 18.395], [2.83, 0.328, 12.822], [3.612, 7.319, 6.658], [1.243, 6.438, 15.913], [7.721, 10.218, 6.19], [0.664, 5.128, 6.01], [2.115, 6.365, 8.707], [6.062, 6.389, 8.397], [0.298, 4.33, 11.184], [2.249, 4.91, 6.251], [8.604, 1.15, 8.483], [9.87, 1.815, 6.026], [2.707, 3.231, 11.109], [9.282, 8.428, 10.683], [8.92, 6.026, 10.361], [9.361, 3.34, 5.689], [0.924, 1.578, 5.561], [7.606, 2.42, 8.298], [9.434, 7.773, 8.206], [8.337, 8.736, 5.888], [9.747, 7.222, 9.681], [4.711, 6.505, 7.537], [4.987, 2.095, 11.914], [7.852, 10.403, 7.802], [3.824, 9.166, 11.068], [9.651, 4.77, 6.432], [9.295, 4.494, 8.005], [0.764, 6.7, 9.53], [6.132, 10.405, 5.845], [3.072, 6.178, 5.602], [8.671, 4.706, 12.722], [4.128, 8.732, 6.072], [7.008, 7.414, 7.622], [8.808, 6.131, 6.098], [6.715, 4.896, 8.387], [2.352, 7.602, 7.668], [9.084, 10.348, 12.211], [8.712, 0.802, 5.446], [6.657, 9.028, 11.288], [2.51, 1.845, 7.758], [9.257, 0.669, 9.877], [5.341, 8.7, 16.885], [2.161, 2.334, 15.636], [8.704, 1.733, 24.48], [6.496, 6.656, 20.622], [6.353, 0.27, 16.468], [0.384, 8.871, 20.895], [10.18, 1.371, 14.946], [8.674, 3.484, 22.526], [0.895, 6.259, 19.121], [0.101, 3.757, 15.778], [1.02, 8.719, 24.554], [7.246, 1.926, 20.456], [1.982, 1.096, 20.493], [3.809, 6.128, 15.259], [4.829, 5.221, 23.01], [8.708, 8.726, 24.49], [8.672, 10.472, 22.534], [0.68, 1.2, 17.923], [5.949, 3.475, 22.714], [3.459, 1.726, 24.492], [8.677, 6.983, 22.524], [5.861, 8.764, 20.855], [0.704, 6.978, 22.724], [1.753, 7.888, 19.807], [8.162, 7.436, 19.549], [10.03, 4.97, 20.897], [3.46, 8.716, 24.48], [7.418, 6.974, 24.106], [10.08, 1.872, 20.835], [10.084, 5.23, 23.011], [3.268, 7.616, 18.334], [3.28, 9.237, 20.456], [7.413, 3.479, 24.106], [3.425, 6.955, 22.532], [4.694, 9.028, 18.907], [0.25, 0.164, 19.718], [10.084, 8.724, 23.023], [3.419, 10.478, 22.535], [3.42, 3.466, 22.526], [3.458, 5.212, 24.486], [10.085, 1.727, 23.018], [1.018, 1.727, 24.548], [1.015, 5.227, 24.544], [7.416, 10.476, 24.114], [7.223, 10.445, 20.542], [9.408, 3.845, 18.551], [0.697, 3.477, 22.727], [2.169, 10.473, 24.123], [6.269, 8.722, 24.538], [0.698, 10.474, 22.74], [8.708, 3.302, 20.484], [7.406, 7.938, 17.631], [6.264, 5.226, 24.535], [9.327, 7.064, 17.347], [8.705, 5.234, 24.477], [0.586, 8.083, 16.665], [4.638, 6.603, 16.97], [5.731, 7.129, 18.842], [3.724, 4.835, 17.607], [2.168, 6.969, 24.117], [2.614, 0.625, 16.792], [4.625, 1.282, 20.835], [4.828, 1.726, 23.016], [6.464, 10.063, 18.674], [6.266, 1.732, 24.539], [7.393, 1.847, 17.14], [5.032, 9.282, 13.37], [4.836, 8.72, 23.013], [9.408, 5.889, 19.113], [5.944, 10.476, 22.729], [7.547, 4.965, 19.966], [2.168, 3.473, 24.115], [5.95, 6.971, 22.715], [4.461, 0.917, 15.84], [8.859, 10.25, 19.56], [2.027, 3.877, 20.221], [2.142, 9.411, 16.056], [1.275, 3.291, 13.431], [2.576, 8.034, 13.829], [0.963, 9.102, 18.471], [10.296, 8.627, 15.011], [6.86, 0.559, 14.582], [6.665, 6.361, 16.607], [2.385, 4.707, 15.975], [5.026, 5.34, 20.91], [8.842, 10.093, 14.46], [5.611, 3.258, 18.807], [8.778, 6.101, 14.659], [7.973, 9.431, 16.403], [0.403, 1.774, 11.586], [9.502, 2.29, 17.05], [4.835, 0.878, 13.615]]}, "structure_after_r2SCAN": {"cell_angstrom": [10.5, 10.5, 30.0], "elements": "Si Si Si O Si O Si O O O O Si Si Si Si O O Si O Si Si O O Si O Si O O Si O O Si O Si O Si Si O Si Si Si O O O O O O O O Si O O O O Si O O O O O O O O O O O O O O O O O O Hf Hf O O O O O O O O O Hf O O O O O O O O Hf O O O Hf O Hf O O Hf O Hf Hf Hf O O O Hf O O Hf Hf O O Hf O O Hf Hf O O O Hf Hf O O Hf Hf O Hf O O O O Hf Hf O O Hf O O O Ra O O Ra O O O O Yb O Yb Ra Ra O O Yb Yb", "tags": "101111000111011101011101101001101000010001110000010101001001000001010111211112112111222122212111221211221122222222112222112121111211212112121221111111111111111111", "positions_angstrom": [[0.777, 2.767, 14.827], [4.583, 10.281, 6.371], [4.574, 6.127, 10.742], [8.201, 8.385, 13.327], [8.215, 8.962, 11.843], [8.313, 3.669, 10.317], [7.96, 3.932, 8.757], [3.571, 0.845, 5.614], [2.392, 4.998, 7.876], [1.065, 9.901, 11.117], [5.774, 6.817, 9.896], [5.163, 8.662, 11.936], [2.43, 1.911, 6.13], [2.67, 10.361, 11.32], [4.382, 3.04, 10.781], [2.908, 0.84, 10.08], [4.439, 0.126, 7.974], [1.248, 3.187, 11.75], [9.932, 1.533, 7.63], [9.217, 4.676, 11.23], [10.251, 0.424, 11.123], [4.734, 7.051, 12.09], [4.771, 2.489, 9.152], [3.446, 0.653, 20.918], [4.911, 4.575, 10.954], [3.667, 1.329, 8.776], [3.173, 6.319, 9.976], [2.744, 3.464, 5.702], [8.448, 7.494, 6.928], [3.811, 0.557, 18.37], [2.856, 0.387, 12.821], [3.612, 7.319, 6.658], [1.316, 6.645, 16.009], [7.721, 10.218, 6.19], [0.664, 5.128, 6.01], [2.115, 6.365, 8.707], [6.062, 6.389, 8.397], [0.334, 4.334, 11.079], [2.249, 4.91, 6.251], [8.604, 1.15, 8.483], [9.87, 1.815, 6.026], [2.738, 3.241, 11.122], [9.276, 8.441, 10.717], [8.94, 6.038, 10.348], [9.361, 3.34, 5.689], [0.924, 1.578, 5.561], [7.606, 2.42, 8.298], [9.434, 7.773, 8.206], [8.337, 8.736, 5.888], [9.753, 7.25, 9.692], [4.711, 6.505, 7.537], [5.03, 2.096, 11.891], [7.852, 10.403, 7.802], [3.818, 9.182, 11.09], [9.651, 4.77, 6.432], [9.295, 4.494, 8.005], [0.78, 6.746, 9.544], [6.132, 10.405, 5.845], [3.072, 6.178, 5.602], [8.813, 4.739, 12.739], [4.128, 8.732, 6.072], [7.008, 7.414, 7.622], [8.808, 6.131, 6.098], [6.715, 4.896, 8.387], [2.352, 7.602, 7.668], [9.091, 10.408, 12.209], [8.712, 0.802, 5.446], [6.653, 9.038, 11.307], [2.51, 1.845, 7.758], [9.27, 0.678, 9.872], [5.474, 8.989, 16.967], [2.213, 2.558, 15.656], [8.904, 2.055, 24.527], [6.615, 6.967, 20.65], [6.421, 0.497, 16.483], [0.521, 9.218, 20.949], [10.226, 1.532, 15.019], [8.874, 3.806, 22.573], [0.979, 6.601, 19.155], [0.123, 3.952, 15.772], [1.219, 9.041, 24.601], [7.391, 2.255, 20.535], [2.119, 1.42, 20.552], [3.878, 6.356, 15.336], [5.028, 5.543, 23.057], [8.908, 9.047, 24.537], [8.871, 10.794, 22.581], [0.779, 1.481, 17.977], [6.148, 3.796, 22.761], [3.658, 2.047, 24.539], [8.877, 7.305, 22.572], [5.949, 9.083, 20.93], [0.904, 7.299, 22.772], [1.841, 8.224, 19.811], [8.269, 7.739, 19.584], [10.178, 5.287, 20.954], [3.66, 9.038, 24.527], [7.618, 7.296, 24.154], [10.235, 2.2, 20.903], [10.284, 5.551, 23.058], [3.367, 7.95, 18.386], [3.369, 9.573, 20.477], [7.612, 3.801, 24.153], [3.625, 7.277, 22.579], [4.801, 9.342, 18.96], [0.376, 0.492, 19.76], [10.284, 9.046, 23.07], [3.618, 10.8, 22.582], [3.619, 3.787, 22.574], [3.658, 5.534, 24.533], [10.285, 2.049, 23.066], [1.217, 2.049, 24.596], [1.215, 5.549, 24.591], [7.616, 10.798, 24.161], [7.322, 10.79, 20.561], [9.514, 4.11, 18.61], [0.896, 3.799, 22.775], [2.369, 10.794, 24.171], [6.469, 9.044, 24.585], [0.897, 10.796, 22.787], [8.854, 3.618, 20.547], [7.49, 8.173, 17.671], [6.463, 5.547, 24.583], [9.37, 7.267, 17.376], [8.905, 5.555, 24.524], [0.63, 8.301, 16.695], [4.691, 6.893, 17.023], [5.818, 7.457, 18.911], [3.788, 5.118, 17.67], [2.368, 7.29, 24.164], [2.692, 0.832, 16.77], [4.781, 1.574, 20.869], [5.027, 2.048, 23.063], [6.541, 10.417, 18.748], [6.465, 2.054, 24.586], [7.445, 2.112, 17.105], [5.038, 9.302, 13.392], [5.036, 9.042, 23.061], [9.515, 6.168, 19.162], [6.143, 10.798, 22.777], [7.693, 5.285, 20.045], [2.368, 3.795, 24.162], [6.15, 7.293, 22.762], [4.509, 1.068, 15.803], [8.977, 10.655, 19.606], [2.129, 4.163, 20.255], [2.173, 9.623, 16.082], [1.273, 3.379, 13.398], [2.477, 8.145, 13.785], [0.983, 9.379, 18.493], [10.332, 8.782, 15.035], [6.894, 0.664, 14.59], [6.685, 6.602, 16.694], [2.468, 4.941, 16.043], [5.181, 5.65, 20.981], [8.877, 10.214, 14.478], [5.711, 3.515, 18.842], [8.745, 6.164, 14.748], [8.066, 9.696, 16.492], [0.42, 1.803, 11.59], [9.565, 2.521, 17.098], [4.886, 0.896, 13.608]]}, "run_times": ["melt and quench of 2 cells with the learned potential PET-MAD, 64 runs (162 atoms): 2,057 to 6,083 s each on 4 vCPUs (AMD EPYC, Intel Xeon).", "r²SCAN relaxation in VASP, 128 runs (162 atoms): 1,213 to 7,098 s each on 16 vCPUs (AMD EPYC, Intel Xeon).", "HSE06 single point in VASP, 4 runs (162 atoms): 1,849 to 2,240 s each on 16 vCPUs (AMD EPYC, Intel Xeon)."]}